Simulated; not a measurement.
{"defect": "interstitial H", "place": "0.1 Å into the amorphous Al₂O₃ from interface 1, the upper cation-terminated (001) face of In₀.₅Ga₀.₅As under Al₂O₃", "stack": "Al₂O₃ on cation-terminated In₀.₅Ga₀.₅As(001)", "series": ["interstitial H in a stack of Al₂O₃ on cation-terminated In₀.₅Ga₀.₅As(001), by its depth at interface 1, the upper cation-terminated (001) face of In₀.₅Ga₀.₅As under Al₂O₃"], "model": "The clean cell has 262 atoms and is 11.8 × 11.7 Å in the plane. It repeats 19 Å of In₀.₅Ga₀.₅As and 13 Å of amorphous Al₂O₃, with no vacuum. The cell is a periodic stack of 19 Å of In₀.₅Ga₀.₅As(001), at its own r²SCAN lattice in the plane, and 13 Å of amorphous Al₂O₃, of about 3.2 g/cm³. The alloy is ordered, with In and Ga in alternate planes that are normal to the interface. The channel's two faces have 19 In–O, 14 Ga–O and 2 Ga–H bonds. The film has just enough oxygen to close every shell. The learned potentials NEP89 and PET-MAD melted the film and cooled it over about 140 ps, with restraints that kept the faces' chosen bonds, the layers and a small dipole, and kept it from crystallising. It was chosen from several such quenches for a clean gap and a weak field in the channel, in r²SCAN. r²SCAN made and undid 12 defects in it, to let it settle, and relaxed its atoms and its period. A real interface has many local structures, and this is only one model. The disorder of so small a cell leaves a built-in field of about 0.5 V/nm in the film, in HSE06, which shifts its levels with depth.", "method": "Plane-wave PAW DFT in our DFT code, with waves that fade out about a cutoff of 510 eV and end at 561, the one k-point (¼, ¼, ¼) and 0.01 eV of Gaussian smearing. The meta-GGA r²SCAN and the screened hybrid HSE06 each relaxed all the atoms, at a fixed lattice. The learned potential PET-MAD, which knows no charge, relaxed 82 starts near this site and proposed 32 forms. Rough neutral single points, and then the relaxed states' orbitals, suggested which charges could be stable with the Fermi level between about -1.6 and 2.5 eV on HSE06's scale below. No charge past ±4 was tried, nor past ±2 in a cell that differs from the clean one only by an O atom or an added H. r²SCAN relaxed the likeliest forms, and some that were built by rule, with the charge +1, 0 or −1. In each charge that it held, it also relaxed any new form among the lowest two that another learned potential found from those forms and 32 or more distortions. That search had two rounds, whose starts and forms are counted together, repeats included. The second had more and other distortions, and handed up to twice as many forms to r²SCAN. HSE06 relaxed the lowest of them and further starts, with the charge +1, 0 or −1. Each charge's lowest state was then solved again, in every functional, with a free spin and a search for lower electronic states. A charge counts only if it stays at the defect. Its periodic images are removed by this study's own solution of Komsa and Pasquarello's model, with a Gaussian charge and a fitted dipole between layers of calculated permittivity, lined up at the far atoms. As a check, HSE06 relaxed each state again in a cell of twice the area, without that search. A layer's band edges are calculated apart, in the same functional on a k-mesh, and lined up by the potential at its inner atoms. They are the bulk material's, and lack a thin layer's confinement, though a monolayer's are those of the lone sheet. A crystal's have r²SCAN's shift from spin–orbit coupling, which nothing else has, and a glass's lie in the tails of its bands. No energy has vibrations or temperature.", "known_errors": "Against 10 measured levels of dangling bonds at Si and SiC under SiO₂, HSE06 was 0.58 eV off on average (28% of the gap). That failed our check, as it did no better between like cases than predicting no change. On Si its +1/0 levels were on average 0.31 eV too low (28%), and its 0/−1 levels 0.13 eV too high (12%). On SiC those of a C adatom over a second-layer C, which may not be the measured centre, were 2.01 eV too high (62%). Against 46 measured levels of main-group defects in bulk crystals, placed in the middle of such stacks' channels, HSE06 gave a value for 43, and was 0.13 eV off on average (7% of the gap). That missed our marks, but beat predicting no change between like cases. Against 24 measured levels of transition metals placed likewise, HSE06 was 0.18 eV off on average (13% of the gap). That passed our check. Against 9 measured levels in insulators, which are less surely assigned, HSE06 gave a value for 7, and was 0.54 eV off on average (8% of the insulator's calculated gap), mostly too low. That missed our marks, but beat predicting no change between like cases. Against 36 measured valence offsets at insulators, HSE06 was 0.73 eV off on average (36% of their size), mostly too low. That missed our marks, but beat predicting no change between like cases. HSE06's isotropic hyperfine couplings were a median of 22% from 9 measured ones. That missed our marks, but beat predicting no change between like cases. This stack's HSE06 barrier for holes from In₀.₅Ga₀.₅As into amorphous Al₂O₃, as a mean over its interfaces, is 0.50 eV (19%) under one laboratory's measurement. This stack's HSE06 barrier for electrons from the valence edge of In₀.₅Ga₀.₅As into amorphous Al₂O₃, as a mean over its interfaces, is 0.08 eV (2%) under the median of 2 laboratories' measurements. A 4×4 k-mesh moved r²SCAN's formation energies of seven defects by up to 0.03 eV (about 1%) in a stack on Si that is 12 Å wide, and a Si vacancy's by 0.18 eV (about 5%) in one of 11 Å. The search for forms had one round unless the method says two, and it can miss a lower one, above all in a glass. After one round, a harder search put some charge over 0.1 eV lower in r²SCAN in 18 of 70 random defects, by 0.55 eV on average (19% of those formation energies) and up to 1.3. After two, a third round did so in 8 of 50 others, by 0.47 eV on average (23% of those formation energies) and up to 1.0. A state with fewer than two unpaired electrons had our DFT code's light search for lower electronic states, and its standard one lowered none of 180 such states. In 139 defects, VASP's r²SCAN levels on the same structures differed by 0.02 eV on average (0.8% of the first layer's HSE06 gap).", "notes": ["In charge 0 the atoms ended in different forms in HSE06 and r²SCAN, so part of their difference is one of structure.", "In HSE06's charge 0 and −1 the H is no atom or hydride, but still a proton on an anion, and each electron beyond charge +1 lies on the stack's own atoms beside it.", "The defect may have further levels in its own layer's wider gap, since a charge whose orbital lies in the bands of In₀.₅Ga₀.₅As can't be kept on it here.", "In charge +1 it lies 1.4 Å into the amorphous Al₂O₃ from interface 1, the upper cation-terminated (001) face of In₀.₅Ga₀.₅As under Al₂O₃.", "At a level outside the gap of In₀.₅Ga₀.₅As, one of the two charges would in time give its carrier to those bands. It stays at the defect here, since this thin cell's gap is wider or its own atoms hold it."], "conventions": "Edges, levels and orbitals count from each functional's own valence edge of In₀.₅Ga₀.₅As, where that layer comes nearest to the defect. A formation energy has the Fermi level there, and exchanges atoms with H₂ molecules. Atoms keep their numbers in the clean stack. The near atoms' places count from the defect's centre, with z across the layers. Each is at its periodic image nearest that, so a bond may cross the cell's edge. An IAO charge is an atom's charge in our DFT code's intrinsic atomic orbitals. A distortion includes any shift of whole layers against each other, which so small a cell can exaggerate.", "band_edges_eV": {"HSE06": {"In₀.₅Ga₀.₅As": {"valence": 0.0, "conduction": 0.52}, "amorphous Al₂O₃": {"valence": -2.36, "conduction": 3.08}}, "HISS": {"In₀.₅Ga₀.₅As": {"valence": 0.0, "conduction": 0.84}, "amorphous Al₂O₃": {"valence": -2.86, "conduction": 3.64}}, "TASK": {"In₀.₅Ga₀.₅As": {"valence": 0.0, "conduction": 0.83}, "amorphous Al₂O₃": {"valence": -1.89, "conduction": 4.23}}, "r²SCAN": {"In₀.₅Ga₀.₅As": {"valence": 0.0, "conduction": 0.19}, "amorphous Al₂O₃": {"valence": -1.73, "conduction": 2.64}}, "G₀W₀ from HSE06, in the bulk crystal, on HSE06's scale, with no like correction to the defect's levels": {"known_error": "G₀W₀'s edges aren't shown to be better than the hybrids'. It has no vertex terms or vibrations, its gap of Si is 1.41 eV, or 26% over the 1.12 measured at room temperature, and a start from r²SCAN made seven crystals' gaps 6 to 15% narrower.", "In₀.₅Ga₀.₅As": {"valence": -0.53, "conduction": 0.14}}}, "lowest held charges as the Fermi level rises through the gap of In₀.₅Ga₀.₅As": {"HSE06": ["+1"], "HISS": ["+1"], "TASK": ["+1"], "r²SCAN": ["+1"]}, "charge_transition_levels": [{"charges": "+1/0", "eV": {"HSE06": 1.32, "HISS": 1.54, "TASK": 1.12, "r²SCAN": 0.99}, "against In₀.₅Ga₀.₅As": {"over the conduction edge": ["HSE06", "HISS", "TASK", "r²SCAN"]}, "in_HSE06": {"both_charges_can_be_the_lowest": false, "mass_weighted_distortion_angstrom_root_u": 12.7, "note": "The two charges differ in their bonds, so the distortion and any relaxation energy include that rebonding, which may have a barrier.", "from the edges of In₀.₅Ga₀.₅As, eV": {"over_valence": 1.32, "under_conduction": -0.8}, "from the edges of amorphous Al₂O₃, eV": {"over_valence": 3.67, "under_conduction": 1.77}, "at the fixed atoms of charge 0": {"vertical_level_eV": 0.25, "relaxation_energy_eV": 1.07}, "eV in a cell of twice the area": 1.44}}, {"charges": "+1/−1", "eV": {"HSE06": 1.07, "HISS": 1.29, "TASK": 0.98, "r²SCAN": 0.83}, "against In₀.₅Ga₀.₅As": {"over the conduction edge": ["HSE06", "HISS", "TASK", "r²SCAN"]}, "in_HSE06": {"both_charges_can_be_the_lowest": true, "mass_weighted_distortion_angstrom_root_u": 18.0, "note": "The two charges differ in their bonds, so the distortion and any relaxation energy include that rebonding, which may have a barrier.", "from the edges of In₀.₅Ga₀.₅As, eV": {"over_valence": 1.07, "under_conduction": -0.55}, "from the edges of amorphous Al₂O₃, eV": {"over_valence": 3.42, "under_conduction": 2.01}, "eV in a cell of twice the area": 1.14}}, {"charges": "0/−1", "eV": {"HSE06": 0.82, "HISS": 1.04, "TASK": 0.84, "r²SCAN": 0.66}, "against In₀.₅Ga₀.₅As": {"over the conduction edge": ["HSE06", "HISS", "TASK", "r²SCAN"]}, "in_HSE06": {"both_charges_can_be_the_lowest": false, "mass_weighted_distortion_angstrom_root_u": 6.1, "from the edges of In₀.₅Ga₀.₅As, eV": {"over_valence": 0.82, "under_conduction": -0.3}, "from the edges of amorphous Al₂O₃, eV": {"over_valence": 3.17, "under_conduction": 2.26}, "at the fixed atoms of charge 0": {"vertical_level_eV": 1.19, "relaxation_energy_eV": 0.37}, "at the fixed atoms of charge −1": {"vertical_level_eV": 0.39, "relaxation_energy_eV": 0.43}, "eV in a cell of twice the area": 0.84}}], "U = E(q+1) + E(q−1) − 2E(q), in eV, by q": {"0": {"HSE06": -0.5, "HISS": -0.51, "TASK": -0.28, "r²SCAN": -0.33}}, "charge_states": [{"charge": "+1", "formation_energy_eV": {"HSE06": -0.79, "HISS": -0.97, "r²SCAN": -0.41}, "in_HSE06": {"net_spin_moment_mu_B": 0, "atoms": [{"atom": "H263", "bonds_angstrom": {"O112": 0.994}, "iao_charge": 0.37}, {"atom": "In99", "bonds_angstrom": {"O111": 2.157, "O105": 2.16, "As89": 2.538, "As96": 2.796}, "bond_angles_degrees": [83.7, 102.2, 110.2, 112.3, 113.0, 134.0], "iao_charge": 0.82, "iao_charge_in_the_clean_stack": 0.95}, {"atom": "O184", "bonds_angstrom": {"Al202": 1.721, "Al143": 1.765, "Al207": 1.859}, "bond_angles_degrees": [88.1, 130.4, 132.7], "iao_charge": -0.91, "iao_charge_in_the_clean_stack": -0.9}, {"atom": "O112", "bonds_angstrom": {"H263": 0.994, "Al180": 1.815, "Ga100": 1.93}, "bond_angles_degrees": [99.5, 101.9, 158.6], "iao_charge": -0.77, "iao_charge_in_the_clean_stack": -0.86}, {"atom": "Al143", "bonds_angstrom": {"O162": 1.706, "O105": 1.718, "O184": 1.765, "O238": 1.806}, "bond_angles_degrees": [87.6, 95.1, 103.4, 118.4, 122.4, 125.9], "iao_charge": 1.33, "iao_charge_in_the_clean_stack": 1.33}], "new_bonds_angstrom": {"O112–H263": 0.99, "Al143–O184": 1.77}, "broken_bonds_angstrom": {"In99–O184": 3.1, "O112–Al143": 3.07}, "largest_move_of_a_host_atom_angstrom": {"within 5 Å": 0.92, "beyond": 0.36}, "included_correction_for_periodic_images_eV": 0.07, "near_atoms_angstrom": {"O105": [-0.87, 0.9, -0.32], "O137": [1.05, -0.9, 0.96], "In99": [-1.75, -1.05, -0.66], "Ga100": [0.56, 1.93, -1.05], "Al143": [-1.54, 1.36, 1.2], "Al234": [0.77, -0.13, 2.45], "H263": [0.71, 2.18, 1.28], "O238": [-0.1, 1.41, 2.29], "O111": [-1.65, -2.23, 1.14], "O112": [1.12, 2.77, 0.6], "As92": [2.17, 0.52, -2.18], "O184": [-2.41, 0.14, 2.13], "Al248": [2.25, -2.09, 1.23], "As89": [-0.42, -2.46, -2.3], "Al202": [-1.9, -1.41, 2.68], "O171": [-0.23, -1.27, 3.4], "Ga84": [0.81, -0.87, -3.74], "O162": [-2.93, 2.34, 1.32], "As96": [-3.77, 0.42, -1.92], "Al207": [-3.35, 1.52, 2.95], "Al180": [1.96, 3.95, 1.69]}}, "change of HSE06's formation energy in a cell of twice the area, eV": -0.12, "higher_forms_without_the_electronic_search": {"HSE06": [{"eV_higher": 0.08, "net_spin_moment_mu_B": 0, "new_bonds_angstrom": {"O137–H263": 1.0}}], "r²SCAN": [{"eV_higher": 0.04, "net_spin_moment_mu_B": 0, "new_bonds_angstrom": {"O137–H263": 0.98}}, {"eV_higher": 0.07, "net_spin_moment_mu_B": 0, "new_bonds_angstrom": {"O112–H263": 0.97, "Al143–O184": 1.79, "Al177–O209": 2.04}, "broken_bonds_angstrom": {"In99–O184": 3.03, "O112–Al143": 3.42}}, {"eV_higher": 0.19, "net_spin_moment_mu_B": 0, "new_bonds_angstrom": {"O105–H263": 1.04}}, {"eV_higher": 0.64, "net_spin_moment_mu_B": 0, "new_bonds_angstrom": {"O137–H263": 0.97, "O167–Al248": 1.78}, "broken_bonds_angstrom": {"Al130–O176": 2.8, "O137–Al248": 2.87, "Al138–O167": 3.07, "O167–Al210": 2.95}}, {"eV_higher": 1.23, "net_spin_moment_mu_B": 0, "new_bonds_angstrom": {"As92–H263": 1.53}, "broken_bonds_angstrom": {"As92–In103": 3.49}}, {"eV_higher": 1.62, "net_spin_moment_mu_B": 0, "new_bonds_angstrom": {"As92–H263": 1.56, "Ga100–H263": 1.86, "Al143–O184": 1.83}, "broken_bonds_angstrom": {"As92–Ga100": 3.23, "In99–O184": 2.95, "O112–Al143": 2.59}}, {"eV_higher": 1.67, "net_spin_moment_mu_B": 0, "new_bonds_angstrom": {"As92–H263": 1.53}, "broken_bonds_angstrom": {"Ga84–As92": 3.46}}]}}, {"charge": "0", "formation_energy_eV": {"HSE06": 0.52, "HISS": 0.58, "r²SCAN": 0.58}, "in_HSE06": {"net_spin_moment_mu_B": 1, "atoms": [{"atom": "H263", "bonds_angstrom": {"O105": 1.004}, "iao_charge": 0.39}, {"atom": "In99", "bonds_angstrom": {"O111": 2.193, "As89": 2.681, "As96": 2.866}, "bond_angles_degrees": [92.7, 105.2, 148.7], "iao_charge": 0.54, "iao_charge_in_the_clean_stack": 0.95}, {"atom": "O105", "bonds_angstrom": {"H263": 1.004, "Al143": 1.774, "Ga100": 2.025}, "bond_angles_degrees": [101.3, 106.3, 108.2], "iao_charge": -0.77, "iao_charge_in_the_clean_stack": -0.86}, {"atom": "O184", "bonds_angstrom": {"Al202": 1.722, "Al143": 1.809, "Al207": 1.835}, "bond_angles_degrees": [88.8, 130.4, 131.0], "iao_charge": -0.91, "iao_charge_in_the_clean_stack": -0.9}, {"atom": "O112", "bonds_angstrom": {"Al180": 1.718, "Ga100": 1.779}, "bond_angles_degrees": [149.5], "iao_charge": -0.88, "iao_charge_in_the_clean_stack": -0.86}, {"atom": "Al143", "bonds_angstrom": {"O162": 1.729, "O238": 1.772, "O105": 1.774, "O184": 1.809}, "bond_angles_degrees": [85.2, 93.2, 104.4, 112.7, 124.8, 127.2], "iao_charge": 1.36, "iao_charge_in_the_clean_stack": 1.33}], "new_bonds_angstrom": {"O105–H263": 1.0, "Al143–O184": 1.81}, "broken_bonds_angstrom": {"In99–O105": 3.03, "In99–O184": 3.19, "O112–Al143": 2.83}, "largest_move_of_a_host_atom_angstrom": {"within 5 Å": 1.18, "beyond": 0.17}, "hirshfeld_spins": {"In99": 0.32, "As96": 0.14, "As89": 0.1}, "hyperfine_couplings_MHz": [{"atom": "In99", "isotope": "In-115", "isotropic": 6137.4, "principal_values": [6082.0, 6097.5, 6232.7]}, {"atom": "As96", "isotope": "As-75", "isotropic": 661.4, "principal_values": [621.1, 624.6, 738.6]}, {"atom": "Ga102", "isotope": "Ga-69", "isotropic": 409.3, "principal_values": [403.0, 404.6, 420.5]}, {"atom": "As89", "isotope": "As-75", "isotropic": 281.6, "principal_values": [244.0, 248.5, 352.3]}], "localised_orbitals": [{"eV": 0.34, "spin": "up", "filling": 1.0, "share_on_the_near_atoms": 0.43, "largest_shares": {"In99": 0.26, "As96": 0.14, "As89": 0.1, "H114": 0.07}}, {"eV": 1.16, "spin": "down", "filling": 0.0, "share_on_the_near_atoms": 0.4, "largest_shares": {"In99": 0.24, "As96": 0.11, "As89": 0.09, "H114": 0.05}}], "included_correction_for_periodic_images_eV": 0.0, "near_atoms_angstrom": {"H263": [0.0, 0.0, 0.0], "O105": [-0.64, 0.71, -0.3], "O137": [1.07, -0.83, 0.97], "Al143": [-1.38, 1.36, 1.18], "Ga100": [0.62, 2.11, -1.04], "Al234": [0.83, -0.08, 2.5], "O238": [-0.05, 1.39, 2.36], "O111": [-1.59, -2.33, 1.25], "In99": [-2.59, -1.6, -0.56], "As92": [2.14, 0.58, -2.19], "O184": [-2.3, 0.11, 2.11], "O112": [0.79, 3.04, 0.47], "As89": [-0.55, -2.35, -2.14], "Al248": [2.24, -2.07, 1.23], "Al202": [-1.81, -1.42, 2.71], "O171": [-0.15, -1.27, 3.44], "Ga84": [0.7, -0.85, -3.65], "O162": [-2.84, 2.28, 1.24], "As96": [-3.87, 0.55, -1.95], "Al180": [1.79, 3.87, 1.59], "Al207": [-3.27, 1.46, 2.89]}}, "change of HSE06's formation energy in a cell of twice the area, eV": 0.0, "higher_forms_without_the_electronic_search": {"r²SCAN": [{"eV_higher": 0.03, "net_spin_moment_mu_B": 1, "new_bonds_angstrom": {"O105–H263": 1.01, "Al143–O184": 1.82}, "broken_bonds_angstrom": {"In99–O105": 2.94, "In99–O184": 3.13, "O112–Al143": 2.73}}, {"eV_higher": 1.37, "net_spin_moment_mu_B": 1, "new_bonds_angstrom": {"As92–H263": 1.56}, "broken_bonds_angstrom": {"Ga84–As92": 2.98}}]}}, {"charge": "−1", "formation_energy_eV": {"HSE06": 1.34, "HISS": 1.61, "r²SCAN": 1.24}, "in_HSE06": {"net_spin_moment_mu_B": 0, "atoms": [{"atom": "H263", "bonds_angstrom": {"O105": 0.99}, "iao_charge": 0.4}, {"atom": "In99", "bonds_angstrom": {"O111": 2.312, "As89": 2.86, "As96": 3.017}, "bond_angles_degrees": [83.5, 95.0, 135.4], "iao_charge": 0.35, "iao_charge_in_the_clean_stack": 0.95}, {"atom": "O105", "bonds_angstrom": {"H263": 0.99, "Al143": 1.765, "Ga100": 1.996}, "bond_angles_degrees": [104.0, 107.7, 111.1], "iao_charge": -0.77, "iao_charge_in_the_clean_stack": -0.86}, {"atom": "O184", "bonds_angstrom": {"Al202": 1.72, "Al143": 1.801, "Al207": 1.829}, "bond_angles_degrees": [89.3, 129.5, 132.9], "iao_charge": -0.91, "iao_charge_in_the_clean_stack": -0.9}, {"atom": "O112", "bonds_angstrom": {"Al180": 1.712, "Ga100": 1.777}, "bond_angles_degrees": [150.4], "iao_charge": -0.88, "iao_charge_in_the_clean_stack": -0.86}, {"atom": "Al143", "bonds_angstrom": {"O162": 1.729, "O105": 1.765, "O238": 1.782, "O184": 1.801}, "bond_angles_degrees": [85.5, 92.7, 104.8, 117.2, 124.4, 125.3], "iao_charge": 1.37, "iao_charge_in_the_clean_stack": 1.33}], "new_bonds_angstrom": {"O105–H263": 0.99, "Al143–O184": 1.8}, "broken_bonds_angstrom": {"In99–O105": 3.5, "In99–O184": 3.36, "O112–Al143": 2.89}, "largest_move_of_a_host_atom_angstrom": {"within 5 Å": 1.62, "beyond": 0.26}, "localised_orbitals": [{"eV": 0.51, "spin": "both", "filling": 1.0, "share_on_the_near_atoms": 0.46, "largest_shares": {"In99": 0.27, "As96": 0.12, "As89": 0.1, "H114": 0.06}}], "included_correction_for_periodic_images_eV": 0.02, "near_atoms_angstrom": {"H263": [-0.09, -0.03, -0.12], "O105": [-0.66, 0.75, -0.33], "O137": [1.08, -0.86, 0.96], "Al143": [-1.4, 1.31, 1.17], "Ga100": [0.62, 2.11, -1.05], "Al234": [0.84, -0.1, 2.47], "O238": [-0.06, 1.37, 2.34], "As89": [-0.57, -2.24, -2.04], "O111": [-1.55, -2.37, 1.28], "As92": [2.14, 0.58, -2.21], "O184": [-2.31, 0.09, 2.14], "O112": [0.8, 3.03, 0.46], "Al248": [2.25, -2.1, 1.22], "In99": [-2.95, -1.89, -0.49], "Al202": [-1.79, -1.45, 2.71], "O171": [-0.13, -1.27, 3.45], "Ga84": [0.7, -0.9, -3.64], "O162": [-2.85, 2.25, 1.25], "As96": [-3.83, 0.61, -1.92], "Al180": [1.79, 3.84, 1.6], "Al207": [-3.27, 1.44, 2.9]}}, "change of HSE06's formation energy in a cell of twice the area, eV": 0.02, "higher_forms_without_the_electronic_search": {"HSE06": [{"eV_higher": 0.26, "net_spin_moment_mu_B": 0, "new_bonds_angstrom": {"In99–O137": 2.16, "In103–H263": 1.89, "Al143–O184": 2.03, "Al248–H263": 1.77}, "broken_bonds_angstrom": {"As96–In99": 3.77, "In99–O184": 3.04}}], "r²SCAN": [{"eV_higher": 0.09, "net_spin_moment_mu_B": 0, "new_bonds_angstrom": {"In99–O137": 2.17, "In103–H263": 1.89, "Al143–O184": 2.04, "Al248–H263": 1.76}, "broken_bonds_angstrom": {"As96–In99": 3.74, "In99–O184": 3.03}}, {"eV_higher": 0.26, "net_spin_moment_mu_B": 0, "new_bonds_angstrom": {"O137–H263": 1.03, "Al143–O184": 1.81}, "broken_bonds_angstrom": {"In99–O105": 3.35, "In99–O184": 3.27, "O112–Al143": 2.96}}, {"eV_higher": 0.31, "net_spin_moment_mu_B": 0, "new_bonds_angstrom": {"O137–H263": 1.0, "Al143–O184": 1.82}, "broken_bonds_angstrom": {"In99–O105": 3.22, "In99–O184": 3.22, "O112–Al143": 2.99}}, {"eV_higher": 0.67, "net_spin_moment_mu_B": 0, "new_bonds_angstrom": {"In103–H263": 2.05, "Al170–H263": 1.89}}, {"eV_higher": 1.68, "net_spin_moment_mu_B": 0, "new_bonds_angstrom": {"In99–H263": 1.83, "In103–O137": 2.35, "O191–Al244": 2.27, "Al234–H263": 1.67}, "broken_bonds_angstrom": {"Al154–O191": 2.62}}]}}], "agreement_of_the_functionals": {"formation_energies_of_one_sign": "3 of 3"}, "run_times": ["r²SCAN relaxation in our DFT code, 33 runs (262 to 263 atoms): 151 to 1,180 s each on 16 vCPUs (AMD EPYC, AMD EPYC 9755, Intel Xeon).", "search of the defect's forms with the learned potential PET-MAD, 2 runs (263 atoms): 327 to 408 s each on 16 vCPUs (AMD EPYC, Intel Xeon).", "r²SCAN single point with a search for lower states in our DFT code, 4 runs (262 to 263 atoms): 114 to 365 s each on 32 vCPUs (AMD EPYC, AMD EPYC 9755, Intel Xeon).", "r²SCAN rough single points on the proposed forms in our DFT code, 8 runs (263 atoms): 170 to 272 s each on 16 vCPUs (AMD EPYC, AMD EPYC 9755, Intel Xeon, Intel Xeon 6975P-C).", "relaxations with a learned potential, and not DFT, 6 runs (263 atoms): 9 to 19 s each on one shared H100.", "HSE06 relaxation in our DFT code, 7 runs (262 to 263 atoms): 296 to 835 s each on 32 vCPUs (AMD EPYC, Intel Xeon).", "HSE06 single point with a search for lower states in our DFT code (262 atoms): 55 s on one H200.", "HSE06 single point with a search for lower states in our DFT code, 6 runs (263 atoms): 54 to 61 s each on one H100.", "HISS single point with a search for lower states in our DFT code, 4 runs (262 to 263 atoms): 70 to 77 s each on one H100.", "TASK single point with a search for lower states in our DFT code, 3 runs (263 atoms): 16 to 22 s each on one H100.", "TASK single point with a search for lower states in our DFT code (262 atoms): 143 s on 32 vCPUs (AMD EPYC).", "r²SCAN relaxation in our DFT code (262 atoms): 19 s on one H100.", "HSE06 relaxation in our DFT code (524 atoms): 81 s on one H200.", "HSE06 relaxation in our DFT code, 3 runs (525 atoms): 67 to 142 s each on one H100."]}